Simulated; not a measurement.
{"formula": "Ca2Al(OH)6I·2H2O", "space_group": "P1", "property": "Bader charges", "method": {"name": "r²SCAN+rVV10, with Bader's analysis of the density", "program": "our DFT code", "known_error": "In our tests on over 100 crystals, our DFT code's and VASP's mean charges of an element differed by 0.01 e in the median, and by about 0.3 e at most, in perchlorates, where our DFT code's match a calculation with all the electrons."}, "notes": ["Sites are numbered by element in the order of the structure's list, and are given only where an element's atoms differ by 0.05 e or more.", "A Bader charge is not an oxidation state: in a salt it's usually smaller, and in an alloy it also counts how the atoms share the space.", "Our own script averages the atoms' charges, and gives any maximum of the density on a bond between two like atoms of a non-metal or metalloid to those atoms.", "The values leave out spin–orbit coupling.", "The remaining notes are on the crystal's structure and ground state.", "The gap in r²SCAN+rVV10 is typically 20 to 30% too narrow, by our tests.", "With spin–orbit coupling a gap in r²SCAN+rVV10 is usually too narrow, so it needn't be nearer the real one than the gap without."], "structure": {"cell": {"a": 5.705, "b": 5.743, "c": 9.412, "alpha": 91.83, "beta": 108.19, "gamma": 119.62}, "sites": [["Ca", "1a", 0, 0, 0], ["Ca", "1a", 0.2441, 0.6163, 0.8712], ["Al", "1a", 0.6215, 0.3076, 0.9358], ["O", "1a", 0.0125, 0.411, 0.0497], ["O", "1a", 0.0479, 0.5225, 0.5943], ["O", "1a", 0.1728, 0.1099, 0.2769], ["O", "1a", 0.2303, 0.2033, 0.8214], ["O", "1a", 0.4556, 0.0473, 0.0512], ["O", "1a", 0.5958, 0.011, 0.8207], ["O", "1a", 0.6483, 0.6046, 0.0507], ["O", "1a", 0.7885, 0.5673, 0.8206], ["H", "1a", 0.113, 0.5267, 0.1515], ["H", "1a", 0.2674, 1.0214, 0.334], ["H", "1a", 0.1336, 0.0899, 0.7193], ["H", "1a", 0.1793, 0.6085, 0.5407], ["H", "1a", 0.294, 0.3018, 0.3314], ["H", "1a", 0.5763, 0.062, 0.1531], ["H", "1a", 0.6021, 0.0175, 0.7197], ["H", "1a", 0.6575, 0.6096, 0.1546], ["H", "1a", 0.6782, 0.5518, 0.716], ["H", "1a", 0.9127, 0.3337, 0.5356], ["I", "1a", 0.5826, 0.8165, 0.4354]], "relaxed_in": "r²SCAN+rVV10", "starting_structure": "a calculated one from the Materials Project"}, "values": {"mean_charges_e": {"Ca": 1.63, "Al": 2.6, "O": -1.36, "H": 0.57, "I": -0.66}, "charges_of_unlike_sites_e": {"O1": -1.41, "O2": -1.24, "O3": -1.23, "O4": -1.41, "O5": -1.41, "O6": -1.41, "O7": -1.4, "O8": -1.4}, "mean_basin_volumes_Å3": {"Ca": 11.6, "Al": 3.2, "O": 16.7, "H": 3.0, "I": 51.3}}, "ground_state": {"method": "r²SCAN+rVV10", "program": "our DFT code", "energy_above_hull_meV_per_atom": 0, "magnetic_order": "none"}, "notes_on_the_results": {"notes": ["The basins leave out 2% of the cell, where the density is under 0.001 electrons per bohr³."]}, "run_times": {"this_property": ["Our DFT code, r²SCAN+rVV10 single point with Bader charges (22 atoms, 168 k-points): 27 s on 16 vCPUs (Intel Xeon)."]}}